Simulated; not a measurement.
{"molecule": "Rh(CO)(NH3)", "what": "How ammine(carbonyl)rhodium ionises, takes up an electron and breaks into ions, in the gas", "formula": "CH3NORh", "ligands": {"CO": "carbonyl", "NH3": "ammine"}, "about": "Each species is calculated as one molecule in vacuum, in its lowest form found. Molecules are chosen to fill series, and some have never been made.", "series": ["The ions of M(CO)(NH3), in the gas", "The ions of Rh(CO)L (L neutral), in the gas", "Ions by the loss of CO from M(CO)(NH3), in the gas", "Ions by the loss of CO from Rh(CO)L (L neutral), in the gas", "Ions by the loss of NH3 from M(CO)(NH3), in the gas", "Ions by the loss of L from Rh(CO)L (L neutral), in the gas"], "method": {"program": "PySCF 2.15.1, with density fitting. Our own code converges most of its orbitals, by direct minimisation, moves the atoms, and does some of its sums in a faster order.", "structures": "Relaxed in ωB97X-D3(BJ) and def2-TZVP (def2-SVP on C and H past 12 atoms), with core potentials beyond Kr, and with diffuse s and p functions for an anion. Differences of its forces gave the harmonic vibrations. Hirshfeld's charges and spins rest on spherical, spin-restricted Hartree–Fock atoms in their ground configurations, with fractional fillings.", "search": "A neutral's shapes, conformers and spins were searched with the learned potential OrbMol-v2, and then with DFT. Each ion was relaxed in its likely spins, first in def2-SVP, from the neutral's structure, from forms that the potential proposed and, with up to 8 atoms, from stretched and bent ones. It's the lowest form that any start reached, even if its bonds changed. Other isomers weren't searched for, and may lie lower. A second search for Rh(NH3)⁻ started with a neutral ligand pulled off.", "energies": "Differences of single points on those structures, with all electrons and scalar relativity (X2C), in x2c-TZVPPall with diffuse s, p and d functions (on H, x2c-TZVPall with a diffuse s). Each electronic state is the lowest found in ωB97X-D3(BJ), and the other methods start from it. Open shells are unrestricted, and so is a singlet where that was found to lower it. The main method is ωB97M-V, whose VV10 term is added after convergence, and B2GP-PLYP is a double hybrid. Each species has the spin that is lowest in ωB97M-V, unless all three other functionals put another lower. PBE0, and r²SCAN more so, tend to spread a hole or an extra electron too widely, which makes such ions too stable. An anion counts only if it holds its electron, in ωB97M-V and at its own structure, since the energy of one that doesn't depends on the basis.", "CCSD(T)": "On BHandHLYP's determinant of the same state, in x2c-QZVPPall with diffuse s to f functions (on H, x2c-TZVPPall with diffuse s and p). The empty orbitals are cut to the natural ones with fillings over about 10⁻⁴, and MP2 adds the rest. The valence is correlated, with the outer core of groups 1 to 12 and the filled d shell of groups 13 and 14. It isn't extrapolated to a complete basis.", "shared_terms": "Every method's value includes the same spin–orbit shift, from two-component X2C with Boettger's screening, in a split-valence basis, with 30% exact and 70% non-collinear Slater exchange, whose spin part is scaled where a transition metal's spin would otherwise change. In tests that scaling itself lowered a state by up to 0.14 eV (2% of an ionisation energy), and which states had it isn't recorded. The shift can also miss much of a degenerate level's lowering, which matters most in small radicals of heavy metals. Adiabatic values and thresholds are for 0 K, with the same unscaled zero-point energies. Vertical ones have none. An affinity is positive where the anion lies below the neutral.", "neutrals_whose_search_was_refined_in_PBE0-D3(BJ)_in_dft": ["CO", "NH3"]}, "checks_against_measurements": ["On 24 measured vertical ionisation energies of transition metals' compounds (d⁰ and d¹⁰ halides and oxides, metallocenes and two carbonyls), ωB97M-V is off by a mean of 0.22 eV (2.3%), which passes the limit of 5% that was set beforehand, as do its trends. It had no case like this one, so this counts as unchecked.", "On 23 measured adiabatic ionisation energies of transition metals' compounds (small oxides, carbonyls, Cp compounds and three monofluorides), ωB97M-V is off by a mean of 0.22 eV (2.9%), which passes the limit of 5% that was set beforehand, as do its trends. It had no case like this one, so this counts as unchecked.", "On 36 measured adiabatic electron affinities of transition metals' compounds (mostly oxides and carbonyls, with only two halides), ωB97M-V is off by a mean of 0.20 eV (9.8%), which passes the limit of 12% that was set beforehand, as do its trends. It had no case like this one, so this counts as unchecked.", "On 14 measured vertical detachment energies (two thirds of them of metal halides' closed-shell anions), ωB97M-V is off by a mean of 0.13 eV (2.7%), but that is too few to judge. It gave no value for 1 more. Its mean signed error is -2.0%, and its largest is 0.22 eV. Its differences between related molecules are 17% off, and 5 of the 5 that are clearly not zero have the right sign. The other methods' mean errors are PBE0-D3(BJ) 11.1% on 14, r²SCAN-D4 15.0% on 14, B2GP-PLYP-D3(BJ) 5.4% on 14, CCSD(T) 1.2% on 14.", "On 16 measured thresholds of dissociative ionisation (of halomethanes, three hydrides and three carbonyls), ωB97M-V is off by a mean of 0.25 eV (2.1%), which passes the limit of 3% that was set beforehand, as do its trends. It had no case like this one, so this counts as unchecked.", "Vertical affinities and the other thresholds have no check of their own."], "check_of_the_search": "120 of these molecules, of up to 25 atoms, were drawn at random and calculated again from other starts, with twice the search. Of 63 main-group ones, 59 kept their ionisation energies and adiabatic affinity within 0.05 eV (about 0.5% of an ionisation energy), and in 1 a value changed by over 0.2 eV or only one search found the ion. Of 57 with a transition metal, 54 kept their ionisation energies and adiabatic affinity within 0.05 eV (about 0.5% of an ionisation energy), and in none a value changed by over 0.2 eV or only one search found the ion.", "check_in_a_second_code": "Psi4 1.11 repeated ωB97M-V's single points for 56 small molecules drawn at random, from its own first guess and with no search for the electronic state. Of 99 adiabatic ionisation energies and affinities, 88 agree within 0.02 eV (about 0.2% of an ionisation energy, or 1% of an affinity), and 9 differ by over 0.1 eV. In 8 of those Psi4's total energies are the higher, as they would be if it stopped in a higher state. The median difference is 0.3 meV. ", "doubts": ["Some of these results are doubtful; see the notes after them."], "ionisation": {"vertical_ionisation_energy": {"eV": {"ωB97M-V": 6.94, "PBE0-D3(BJ)": 6.91, "r²SCAN-D4": 6.99, "B2GP-PLYP-D3(BJ)": 7.19, "CCSD(T)": 7.08}, "agreement": "They agree on its sign, and span 0.28 eV (4% of ωB97M-V's).", "of_which_eV": {"spin–orbit": 0.01}}, "adiabatic_ionisation_energy": {"eV": {"ωB97M-V": 6.77, "PBE0-D3(BJ)": 6.83, "r²SCAN-D4": 6.98, "B2GP-PLYP-D3(BJ)": 7.11, "CCSD(T)": 7.0}, "agreement": "They agree on its sign, and span 0.34 eV (5% of ωB97M-V's).", "of_which_eV": {"zero-point": 0.03, "spin–orbit": 0.01}}, "the_ion's_relaxation_from_the_neutral's_structure_in_ωB97M-V_eV": -0.2, "the_orbital_that_is_emptied_in_ωB97M-V": {"percent_on": {"Rh 4d": 54, "Rh 5s": 39}, "rms_radius_Å": 1.5, "without_that_electron_it_is_a": "triplet"}}, "attachment": {"vertical_electron_affinity": {"eV": {"ωB97M-V": 0.37, "PBE0-D3(BJ)": 0.62, "CCSD(T)": 0.82}, "of_which_eV": {"spin–orbit": -0.08}}, "anion's_vertical_detachment_energy": {"eV": {"ωB97M-V": 0.64, "PBE0-D3(BJ)": 0.88, "r²SCAN-D4": 1.03, "B2GP-PLYP-D3(BJ)": 1.24, "CCSD(T)": 1.07}, "agreement": "They agree on its sign, and span 0.60 eV (94% of ωB97M-V's).", "of_which_eV": {"spin–orbit": -0.08}}, "the_extra_electron's_orbital_in_the_relaxed_anion_in_ωB97M-V": {"percent_on": {"Rh 4d": 99}, "rms_radius_Å": 1.1, "without_that_electron_it_is_a": "doublet"}}, "breaking": {"a_threshold_is": "The least energy that an electron has to bring, for two parts at rest in their lowest forms. An ion can appear later than that, since no barrier or rate of breaking is calculated, and attachment happens only at the molecule's resonances, which aren't calculated either. A negative threshold means that the step gives out energy. To break a bond into neutrals or an ion pair, an electron usually has to excite the molecule first, which can take several eV more than the energy given. Only the breaks that are listed were calculated, and another, such as one within a ligand or the loss of H2 or HX, may need less.", "breaks": [{"parts": [{"species": "Rh(NH3)", "name": "amminerhodium", "spins": {"Rh(NH3)": "doublet", "Rh(NH3)⁺": "triplet", "Rh(NH3)⁻": "triplet"}, "in_ωB97M-V_eV": {"adiabatic ionisation energy": 6.0}, "notes": ["Rh(NH3)⁻ has 1 stretched or broken Rh–N bond (3.42 Å). Without the long bond, its pieces are Rh (Hirshfeld charge -0.86) and NH3 (Hirshfeld charge -0.14).", "In the search's def2-SVP, the lowest form with the neutral's bonds is a triplet 0.3 eV higher, which may not be a minimum."]}, {"species": "CO", "name": "carbon monoxide", "spins": {"CO": "singlet", "CO⁺": "doublet"}, "in_ωB97M-V_eV": {"adiabatic ionisation energy": 14.21}, "notes": ["No form of CO⁻ was found that holds its electron and lies less than 1 eV above CO, in ωB97X-D3(BJ) and without zero-point energy."]}], "thresholds": [{"bond dissociation energy at 0 K": "Rh(CO)(NH3) → Rh(NH3) + CO", "eV": {"PBE0-D3(BJ)": 2.77, "r²SCAN-D4": 3.06, "B2GP-PLYP-D3(BJ)": 2.9, "CCSD(T)": 2.74}, "of_which_eV": {"zero-point": -0.08, "spin–orbit": 0.01}}, {"dissociative ionisation": "e⁻ + Rh(CO)(NH3) → Rh(NH3)⁺ + CO + 2 e⁻", "eV": {"ωB97M-V": 8.36, "PBE0-D3(BJ)": 8.74, "r²SCAN-D4": 9.12, "B2GP-PLYP-D3(BJ)": 8.95, "CCSD(T)": 8.79}, "agreement": "They agree on its sign, and span 0.76 eV (9% of ωB97M-V's).", "of_which_eV": {"zero-point": -0.06, "spin–orbit": 0.01}}, {"dissociative ionisation": "e⁻ + Rh(CO)(NH3) → Rh(NH3) + CO⁺ + 2 e⁻", "eV": {"ωB97M-V": 16.58, "PBE0-D3(BJ)": 16.75, "r²SCAN-D4": 16.89, "B2GP-PLYP-D3(BJ)": 16.92, "CCSD(T)": 16.74}, "agreement": "They agree on its sign, and span 0.34 eV (2% of ωB97M-V's).", "of_which_eV": {"zero-point": -0.08, "spin–orbit": 0.01}}, {"of_which_eV": {"zero-point": -0.16, "spin–orbit": 0.0}}, {"eV": {"ωB97M-V": 16.39, "PBE0-D3(BJ)": 16.34, "r²SCAN-D4": 16.41, "B2GP-PLYP-D3(BJ)": 16.61, "CCSD(T)": 16.22}, "agreement": "They agree on its sign, and span 0.39 eV (2% of ωB97M-V's).", "of_which_eV": {"zero-point": -0.16, "spin–orbit": 0.0}}]}, {"parts": [{"species": "Rh(CO)", "name": "carbonylrhodium", "spins": {"Rh(CO)": "doublet", "Rh(CO)⁺": "triplet", "Rh(CO)⁻": "singlet"}, "in_ωB97M-V_eV": {"adiabatic ionisation energy": 7.68}}, {"species": "NH3", "name": "ammonia", "spins": {"NH3": "singlet", "NH3⁺": "doublet"}, "in_ωB97M-V_eV": {"adiabatic ionisation energy": 10.12}, "notes": ["No form of NH3⁻ was found that holds its electron and lies less than 1 eV above NH3, in ωB97X-D3(BJ) and without zero-point energy."]}], "thresholds": [{"bond dissociation energy at 0 K": "Rh(CO)(NH3) → Rh(CO) + NH3", "eV": {"ωB97M-V": 1.25, "PBE0-D3(BJ)": 1.34, "r²SCAN-D4": 1.42, "B2GP-PLYP-D3(BJ)": 1.44, "CCSD(T)": 1.43}, "agreement": "They agree on its sign, and span 0.19 eV (15% of ωB97M-V's).", "of_which_eV": {"zero-point": -0.11, "spin–orbit": 0.0}}, {"dissociative ionisation": "e⁻ + Rh(CO)(NH3) → Rh(CO)⁺ + NH3 + 2 e⁻", "eV": {"ωB97M-V": 8.93, "PBE0-D3(BJ)": 9.14, "r²SCAN-D4": 9.37, "B2GP-PLYP-D3(BJ)": 9.41, "CCSD(T)": 9.29}, "agreement": "They agree on its sign, and span 0.48 eV (5% of ωB97M-V's).", "of_which_eV": {"zero-point": -0.11, "spin–orbit": 0.01}}, {"dissociative ionisation": "e⁻ + Rh(CO)(NH3) → Rh(CO) + NH3⁺ + 2 e⁻", "eV": {"ωB97M-V": 11.37, "PBE0-D3(BJ)": 11.36, "r²SCAN-D4": 11.36, "B2GP-PLYP-D3(BJ)": 11.49, "CCSD(T)": 11.57}, "agreement": "They agree on its sign, and span 0.21 eV (2% of ωB97M-V's).", "of_which_eV": {"zero-point": -0.16, "spin–orbit": 0.0}}, {"eV": {"ωB97M-V": 0.4, "PBE0-D3(BJ)": 0.17, "r²SCAN-D4": 0.01, "B2GP-PLYP-D3(BJ)": -0.15, "CCSD(T)": -0.03}, "agreement": "They disagree on its sign, and span 0.55 eV (138% of ωB97M-V's).", "of_which_eV": {"zero-point": -0.11, "spin–orbit": 0.09}}, {"eV": {"ωB97M-V": 10.52, "PBE0-D3(BJ)": 10.18, "r²SCAN-D4": 9.95, "B2GP-PLYP-D3(BJ)": 9.9, "CCSD(T)": 10.11}, "agreement": "They agree on its sign, and span 0.62 eV (6% of ωB97M-V's).", "of_which_eV": {"zero-point": -0.16, "spin–orbit": 0.09}}]}], "notes": ["In ωB97M-V the lowest dissociative ionisation here is e⁻ + Rh(CO)(NH3) → Rh(NH3)⁺ + CO + 2 e⁻, at 8.36 eV. It's the lowest in the other methods too.", "In ωB97M-V the lowest dissociative attachment here is e⁻ + Rh(CO)(NH3) → Rh(CO)⁻ + NH3, at 0.40 eV. It's the lowest in the other methods too."]}, "structures": [{"species": "Rh(CO)(NH3)", "spin": "doublet", "⟨S²⟩_in_ωB97M-V": 0.76, "starts_relaxed": {"by the learned potential": 24, "by DFT": 5}, "in_ωB97X-D3(BJ)": {"parts": [{"part": "Rh", "count": 1, "Hirshfeld_charge_e": -0.04, "Hirshfeld_spin": 1.03}, {"part": "CO", "count": 1, "distances_Å": {"Rh–C": 1.837}, "Hirshfeld_spin": -0.04}, {"part": "NH3", "count": 1, "distances_Å": {"Rh–N": 2.184}, "Hirshfeld_charge_e": 0.21, "Hirshfeld_spin": 0.0}], "angles_degrees": {"C–Rh–N": [180]}, "zero_point_energy_eV": 1.255, "harmonic_wavenumbers_cm⁻¹": "58 85 375 399 403 498 519 544 1185 1655 1663 2115 3507 3610 3624", "atoms_Å": "Rh 0.000 0.000 0.000; C -0.913 -0.875 1.332; O -1.480 -1.424 2.162; N 1.098 1.026 -1.584; H 0.672 0.860 -2.490; H 2.059 0.705 -1.628; H 1.112 2.029 -1.427"}}, {"species": "Rh(CO)(NH3)⁺", "spin": "triplet", "⟨S²⟩_in_ωB97M-V": 2.0, "spins_relaxed": ["singlet", "triplet"], "electronic_energies_of_other_low_spins_over_this_one_eV": {"singlet": {"ωB97M-V": 0.13, "PBE0-D3(BJ)": 0.17, "r²SCAN-D4": 0.24, "B2GP-PLYP-D3(BJ)": 0.21, "note": "This is a mixture of spins (⟨S²⟩ is 0.73 in ωB97M-V), so the pure singlet's gap may differ much."}}, "starts_relaxed": {"by the learned potential": 40, "by DFT": 11}, "in_ωB97X-D3(BJ)": {"parts": [{"part": "Rh", "count": 1, "Hirshfeld_charge_e": 0.56, "Hirshfeld_spin": 1.94}, {"part": "CO", "count": 1, "distances_Å": {"Rh–C": 1.972}, "Hirshfeld_charge_e": 0.12, "Hirshfeld_spin": 0.03}, {"part": "NH3", "count": 1, "distances_Å": {"Rh–N": 2.16}, "Hirshfeld_charge_e": 0.32, "Hirshfeld_spin": 0.03}], "angles_degrees": {"C–Rh–N": [180]}, "zero_point_energy_eV": 1.285, "harmonic_wavenumbers_cm⁻¹": "105 108 372 390 391 419 681 684 1342 1671 1672 2280 3479 3568 3568", "atoms_Å": "Rh 0.000 0.000 0.000; C -0.983 -0.932 1.434; O -1.541 -1.462 2.249; N 1.078 1.013 -1.575; H 0.667 0.858 -2.493; H 2.048 0.709 -1.643; H 1.106 2.022 -1.443"}}, {"species": "Rh(CO)(NH3)⁻", "spin": "singlet", "spins_relaxed": ["singlet", "triplet"], "starts_relaxed": {"by the learned potential": 22, "by DFT": 7}, "in_ωB97X-D3(BJ)": {"parts": [{"part": "Rh", "count": 1, "Hirshfeld_charge_e": -0.55}, {"part": "CO", "count": 1, "distances_Å": {"Rh–C": 1.76}, "Hirshfeld_charge_e": -0.49}, {"part": "NH3", "count": 1, "distances_Å": {"Rh–N": 2.16}, "Hirshfeld_charge_e": 0.04}], "angles_degrees": {"C–Rh–N": [180]}, "zero_point_energy_eV": 1.222, "harmonic_wavenumbers_cm⁻¹": "82 82 343 344 375 563 563 596 935 1616 1616 1903 3469 3611 3611", "atoms_Å": "Rh 0.000 0.000 0.000; C -1.039 -1.012 0.998; O -1.733 -1.689 1.665; N 1.277 1.240 -1.224; H 0.930 1.193 -2.175; H 2.218 0.870 -1.156; H 1.226 2.185 -0.860"}}], "notes_on_the_results": {"doubts": ["ωB97M-V is 0.49 eV from CCSD(T) for the adiabatic electron affinity (and over 0.35 eV for the anion's vertical detachment energy, the vertical electron affinity and 5 thresholds), so the main value is unsure.", "CCSD(T) is unsure, since its triples move it by 0.63 eV for e⁻ + Rh(CO)(NH3) → Rh(NH3)⁺ + CO + 2 e⁻.", "The singlet of Rh(CO)(NH3)⁺ lies too close to its triplet to be sure of its spin.", "In the reference determinant of CCSD(T), Rh(NH3) is a mixture of spins (⟨S²⟩ is 1.18, against 0.75 for a pure doublet), which makes CCSD(T) less sure."]}, "run_times": ["search over shapes, conformers and spins, with the learned potential OrbMol-v2, 3 runs (3 to 7 atoms): 13 to 19 s each on 4 vCPUs (AMD EPYC).", "ωB97X-D3(BJ) relaxations of a neutral species, with its vibrations, and its single points in four functionals and with spin–orbit coupling, and its ions at that structure, its Hartree–Fock orbitals and its dipole in small fields, in PySCF, 5 runs (2 to 7 atoms): 21 to 815 s each on 4 vCPUs (AMD EPYC).", "CCSD(T) in a quadruple-zeta basis, in PySCF, 6 runs (7 atoms): 138 to 587 s each on 16 vCPUs (AMD EPYC, Intel Xeon).", "search over the ions' shapes, conformers and spins, with the learned potential OrbMol-v2, 4 runs (3 to 7 atoms): 15 to 42 s each on 4 vCPUs (AMD EPYC).", "ωB97X-D3(BJ) relaxations of a cation, with its vibrations, and its single points in four functionals and with spin–orbit coupling, in PySCF, 5 runs (2 to 7 atoms): 26 to 952 s each on 4 vCPUs (AMD EPYC).", "ωB97X-D3(BJ) relaxations of an anion, with its vibrations, and its single points in four functionals and with spin–orbit coupling, in PySCF, 3 runs (3 to 7 atoms): 273 to 663 s each on 4 vCPUs (AMD EPYC).", "CCSD(T) in a quadruple-zeta basis, in PySCF, 9 runs (3 to 5 atoms): 57 to 260 s each on 8 vCPUs (AMD EPYC, Intel Xeon).", "ωB97X-D3(BJ) relaxations of an anion, with its vibrations, and its single points in four functionals and with spin–orbit coupling, in PySCF (5 atoms): 247 s on 8 vCPUs (Intel Xeon).", "CCSD(T) in a quadruple-zeta basis, in PySCF, 4 runs (2 to 4 atoms): 7 to 11 s each on 4 vCPUs (AMD EPYC).", "ωB97X-D3(BJ) relaxations of an anion, in PySCF, 2 runs (2 to 4 atoms): 14 to 21 s each on 4 vCPUs (AMD EPYC)."]}